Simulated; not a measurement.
{"formula": "HoCoGa5", "space_group": "P4/mmm", "property": "electric field gradients and quadrupole couplings", "method": {"name": "r²SCAN", "program": "our DFT code", "known_error": "In our tests on 74 crystals, 83 quadrupole couplings of various elements lay typically 10% from the measured ones, and within 25% four times in five, though small ones can be far off."}, "notes": ["The gradients are for atoms at rest. Vzz is the tensor's principal value of largest size. A coupling is the size of eQVzz/h, for the isotope's tabulated quadrupole moment Q (Stone, IAEA, INDC(NDS)-0833, 2021). A site's number counts its element's sites in the structure's order.", "In our tests on five metals of lanthanides with 4f in the core, each relaxed in both codes, our DFT code's and VASP's gradients at atoms other than the lanthanide and Pt differed by up to a quarter, and small ones and their asymmetries by more.", "Any hyperfine field from the 4f moments of Ho is left out.", "The remaining notes are on the crystal's structure and ground state.", "Ho is calculated as trivalent, with its 4f electrons held in the core, so their moment and levels are left out. Its PAW file is pslibrary's, regenerated with an added f projector that was set by agreement with VASP."], "caution": "Some of these results are doubtful; see the notes after them.", "structure": {"cell": {"a": 4.171, "c": 6.736}, "sites": [["Ho", "1a", 0, 0, 0], ["Co", "1b", 0, 0, 0.5], ["Ga", "1c", 0.5, 0.5, 0], ["Ga", "4i", 0, 0.5, 0.311]], "relaxed_in": "r²SCAN", "starting_structure": "a calculated one from the Materials Project"}, "values": {"sites": {"Ho": {"Vzz_1e21_V_per_m2": null}, "Co": {"Vzz_1e21_V_per_m2": null}, "Ga1": {"Vzz_1e21_V_per_m2": 5.63, "asymmetry": 0.0, "Vzz_axis": "along c", "isotope": "69Ga", "quadrupole_coupling_size_MHz": 23.3, "highest_NQR_line_MHz": 11.6}, "Ga2": {"Vzz_1e21_V_per_m2": 13.0, "asymmetry": 0.47, "Vzz_axis": "at right angles to c", "isotope": "69Ga", "quadrupole_coupling_size_MHz": 53.8, "highest_NQR_line_MHz": 27.9}}}, "ground_state": {"method": "r²SCAN", "program": "our DFT code", "energy_above_hull_meV_per_atom": 0, "magnetic_order_without_4f_moments": "none"}, "notes_on_the_results": {"notes": ["In 10²¹ V/m², Vzz comes out as −1.35 (asymmetry 0.00) at Ho. That isn't given as a value, since the 4f electrons are frozen as a round shell, which leaves out their own gradient.", "In 10²¹ V/m², Vzz comes out as −0.41 (asymmetry 0.00) at Co. That isn't given as a value, since it changes much with the k-points.", "By Löwdin's projections, Ga1's p orbital along the axis of Vzz holds 0.62 electrons, and the two across it 0.72 each on average; Ga2's p orbital along the axis of Vzz holds 0.52 electrons, and the two across it 0.78 each on average. These counts move charge from anions to cations, so they compare only between sites with like neighbours, and to about 0.03 electron. In our tests such counts followed large changes of a gradient, but not always those of about 10%."]}, "run_times": {"this_property": ["Our DFT code, r²SCAN single point with electric field gradients (7 atoms, 3,388 k-points): 17 s on 16 vCPUs (AMD EPYC).", "Our DFT code, r²SCAN single point with electric field gradients (7 atoms, 1,536 k-points): 32 s on 4 vCPUs (AMD EPYC).", "Our DFT code, r²SCAN single point (7 atoms, 720 k-points): 22 s on 4 vCPUs (AMD EPYC).", "Together these used 8.1 vCPU-minutes."]}}